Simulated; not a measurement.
{"property": "migration barrier, by several methods", "host": "ZnO", "host_structure": "wurtzite", "defect": "interstitial Pt", "charge": 0, "unpaired_electrons": 0, "definition": "The highest point of the lowest path that was found on which the guest can travel without end in at least one direction, counted from the defect's lowest form (a form is a relaxed local minimum), at a fixed charge and spin. As for diffusion in equilibrium, the path needn't pass through that form, though a guest that starts there has to get out of it first. The guest may take a host atom's site while that atom stays beside it (within 3.3 Å for the lowest form, unless the path has a lower one, and about 4.7 Å on the way, or 0.3 Å more in the larger cell). It leaves out the energy to form the defect, and any trapping at others. That path is r²SCAN's, for travel within the (0 0 1) plane. A rough first look in r²SCAN tried the charges +2, +1 and 0. This one was taken as the lowest of those over part of the gap. It needn't be the stable one at a given Fermi level.", "in_every_method": "The structures are r²SCAN's, in fixed supercells on the host's r²SCAN lattice, and the other methods' values are at those. A method shares the doubts of those that it builds on. There is no zero-point, thermal or spin–orbit term, and the two functionals have no added dispersion term. The values are for supercells with no spin polarisation, and a state with opposite moments on two parts of the defect can be lower.", "check_against_measurements": "The only measured barriers of interstitials in oxides were of H, Li and He in TiO₂, SnO₂ and In₂O₃. The methods agreed far better with each other than with those. The search can miss a lower form or path, which no later method would mend, and a measured barrier can include trapping or be along a harder direction.", "methods": [{"method": "r²SCAN", "program": "dft", "how": "Plane-wave PAW DFT, on the host's r²SCAN lattice, with the supercell fixed and all atoms free. Forms were relaxed from many starts and joined by climbing-image elastic bands, in r²SCAN at 420 eV, in 96 sites with one mean-value k-point. The search then went on from its low forms and hops in 300 sites with one mean-value k-point. In all it took 99 relaxations and 78 bands in r²SCAN. r²SCAN's barrier is from single points on the deciding structures, at 520 eV with 2×2×2 k-points. Those runs were made earlier, and aren't among the times below.", "known_error": "It missed 5 measured barriers in oxides by 0.42 eV on average (at worst 1.16 too low).", "barrier_eV": 1.29}, {"method": "HSE06", "program": "dft", "how": "r²SCAN's value, plus the change from r²SCAN to HSE06 in self-consistent single points, in 96 sites at 520 eV with one mean-value k-point.", "known_error": "It missed 5 measured barriers in oxides by 0.44 eV on average (at worst 1.17 too low).", "barrier_eV": 1.39}, {"method": "RPA+ on r²SCAN's orbitals", "program": "dft", "how": "r²SCAN's value, plus the change from r²SCAN to exact exchange with random-phase correlation and a local short-range correction, evaluated once on r²SCAN's orbitals. That is for the whole cell of 96 sites at 500 eV, without the cores' correlation, at the one k-point (½, ½, 0).", "known_error": "It missed 5 measured barriers in oxides by 0.47 eV on average (at worst 1.16 too low). Another k-point moved its change by up to 0.24 eV in a test with a small gap, and by 0.03 or less in four others.", "barrier_eV": 1.29, "each_run_with_its_scf": ["28.0 minutes on 32 vCPUs, with 28 GiB", "31.1 minutes on 32 vCPUs, with 28 GiB"]}, {"method": "RPA+ on HSE06's orbitals", "program": "dft", "how": "HSE06's value, plus the change from HSE06 to exact exchange with random-phase correlation and a local short-range correction, evaluated once on HSE06's orbitals. That is for the whole cell of 96 sites at 500 eV, without the cores' correlation, at the one k-point (½, ½, 0).", "known_error": "It missed 5 measured barriers in oxides by 0.47 eV on average (at worst 1.16 too low). Other k-points moved its change by up to 0.05 eV in five hops in Si and Ge.", "barrier_eV": 1.32, "each_run_with_its_scf": ["34.4 minutes on 32 vCPUs, with 37 GiB", "35.0 minutes on 32 vCPUs, with 37 GiB"]}, {"method": "CCSD(T) embedded in RPA+", "program": "dft", "how": "The value in RPA+ on HSE06's orbitals, plus the change when coupled cluster with singles, doubles and perturbative triples replaces it for 90 electrons on and around 1 Pt, 4 O and 4 Zn, in the same cell and at the same k-point. It keeps about 8 to 11 virtual natural orbitals for each occupied one, with an MP2 correction for more. The rest of the crystal stays in RPA+.", "known_error": "It missed 5 measured barriers in oxides by 0.46 eV on average (at worst 1.13 too low). A larger region or more virtual orbitals moved it by up to 0.03 eV in five simple closed-shell hops.", "barrier_eV": 1.38, "each_run_with_its_scf_and_rpa": ["173.4 minutes on 60 vCPUs, with 60 GiB", "144.4 minutes on 60 vCPUs, with 60 GiB"]}], "warnings_in_those_runs": {"correlation_precision": "With these settings, the correlated method runs partly below double precision."}, "structures": {"about": "r²SCAN's places in the smaller cell, in Å, of the atoms near the change, at the minimum and then at the saddle, where like atoms are paired by nearness. The saddle needn't lie beside the minimum, so the arrows needn't show a single hop, and an atom's periodic image may be nearer to the guest than the place that is shown. A star marks CCSD(T)'s region.", "unit_cell_ang": [[3.235, 0.0, 0.0], [-1.618, 2.802, 0.0], [0.0, 0.0, 5.211]], "supercell_ang": [[0.0, 0.0, 10.422], [0.0, 11.207, 0.0], [-9.705, -5.603, 0.0]], "atoms": ["Pt* 0.00 0.00 0.00 → -0.74 -0.05 -0.27", "O* -2.02 0.03 -0.09 → -2.25 0.18 0.91", "Zn* 0.01 -1.93 1.27 → 0.51 -1.58 1.03", "O* 0.00 -3.36 0.08 → 0.12 -3.20 0.09", "O* 0.00 -1.31 3.04 → 0.05 -1.19 2.85", "Zn* -3.29 -1.15 0.72 → -3.46 -1.28 0.82", "Zn* -1.64 1.84 0.74 → -1.63 2.06 0.90", "O* 2.02 0.04 -0.08 → 1.75 -0.31 0.02", "Zn* -1.62 -0.22 -2.06 → -1.69 -0.20 -2.47", "Zn -1.62 -0.19 3.29 → -1.68 -0.16 3.05", "Zn 1.64 1.84 0.74 → 1.53 1.59 0.66", "O -3.22 -1.15 2.69 → -3.34 -1.24 2.83", "Zn 1.62 -0.22 -2.05 → 1.65 -0.24 -1.98", "Zn 0.00 -3.27 3.53 → -0.01 -3.10 3.38", "O -1.63 1.69 2.71 → -1.58 1.84 2.87", "O 0.00 2.77 0.06 → 0.03 2.77 0.11", "O 0.00 -1.21 -2.68 → 0.06 -1.17 -2.68", "Zn 1.74 -4.05 0.71 → 1.79 -4.06 0.72", "Zn -1.74 -4.05 0.70 → -1.61 -3.90 0.70", "Zn -4.82 1.66 0.70 → -4.72 1.58 0.66", "O -4.89 -0.19 0.08 → -4.96 -0.27 0.04", "O -3.28 2.66 0.07 → -3.26 2.73 0.04", "Zn 3.30 -1.15 0.72 → 3.38 -1.21 0.70", "Zn 1.62 -0.19 3.29 → 1.67 -0.16 3.35", "O 1.63 -3.97 2.69 → 1.64 -3.93 2.69", "O -1.62 -3.97 2.69 → -1.62 -3.95 2.67", "O -1.61 1.69 -2.58 → -1.65 1.73 -2.72", "O -3.26 -1.17 -2.57 → -3.31 -1.18 -2.68", "Zn 0.00 2.59 -1.91 → -0.06 2.54 -1.86", "O 3.22 -1.15 2.69 → 3.24 -1.15 2.67", "Zn 0.00 -2.99 -1.88 → 0.02 -2.97 -1.88", "O -3.25 -3.00 0.09 → -3.26 -3.03 0.06"]}, "run_times": ["r²SCAN single point, in the DFT code, 2 runs (97 atoms): 13 s each on 16 vCPUs (AMD EPYC, Intel Xeon).", "HSE06 single point, in the DFT code, 2 runs (97 atoms): 78 s each on 16 vCPUs (AMD EPYC, Intel Xeon).", "RPA+ single point on r²SCAN's orbitals, in the DFT code, 2 runs (97 atoms): 1,679 to 1,868 s each on 32 vCPUs (AMD EPYC).", "RPA+ single point on HSE06's orbitals, in the DFT code, 2 runs (97 atoms): 2,066 to 2,098 s each on 32 vCPUs (AMD EPYC).", "CCSD(T) within RPA+ single point on HSE06's orbitals, in the DFT code, 2 runs (97 atoms): 8,664 to 10,408 s each on 60 vCPUs (Intel Xeon)."]}